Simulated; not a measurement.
{"formula": "SrAg2SnSe4", "space_group": "I222", "property": "band gap", "method": {"name": "HSE06, without phonons or spin–orbit coupling, but for the values that name the coupling", "program": "dft", "known_error": "In our tests on 80 compounds of Cu or Ag, HSE06 missed the measured gap by 0.35 eV on average, and was usually too narrow."}, "notes": ["The change that spin–orbit coupling makes to the gap is from HSE06 made self-consistent with it.", "Coordinates of k are in the reciprocal axes of the conventional cell."], "values": {"band_gap_eV": 0.61, "gap_type": "indirect", "valence_top_at": "zone-boundary point k = (0, 0, 1)", "conduction_bottom_at": "Γ", "least_direct_gap_eV": 1.02, "least_direct_gap_at": "zone-boundary point k = (0, 0, 1)", "band_gap_with_spin_orbit_eV": 0.61, "least_direct_gap_with_spin_orbit_eV": 1.02}, "structure": {"cell": {"a": 7.175, "b": 7.374, "c": 8.004}, "sites": [["Ag", "4i", 0, 0, 0.316], ["Sr", "2b", 0.5, 0, 0], ["Sn", "2d", 0, 0.5, 0], ["Se", "8k", 0.2046, 0.2999, 0.1806]], "relaxed_in": "r²SCAN+rVV10", "starting_structure": "a calculated one, made by putting other elements into a structure from the Materials Project or the Crystallography Open Database and relaxing it with the learned potential PET-OMat"}, "ground_state": {"method": "r²SCAN+rVV10", "program": "dft", "energy_above_hull_meV_per_atom": 10, "band_gap_eV": 0.16, "band_gap_with_spin_orbit_eV": 0.16, "magnetic_order": "none"}, "run_times": {"this_property": ["HSE06 single point with band energies (8 atoms, 4×4×4 k-mesh, bands at 1 k-point): 84 s on 16 vCPUs (Intel Xeon).", "HSE06 single point (8 atoms, 4×4×4 k-mesh): 29 s on 16 vCPUs (AMD EPYC).", "HSE06 single point (8 atoms, 16 k-points): 5 s on 16 vCPUs (AMD EPYC 9R45).", "HSE06+SOC single point (8 atoms, 16 k-points): 47 s on 16 vCPUs (AMD EPYC).", "Together these used 44 vCPU-minutes."]}}